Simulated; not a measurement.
{"material": "amorphous SiO₂/largely crystalline HfO₂ with an oxide layer of 50% Ac and 50% Zr", "family": "dipole layers between amorphous silica and largely crystalline hafnia", "design": {"dopant": "Zr", "codopant": "Ac", "share": 50}, "added_cations_1e14_per_cm2": {"Ac": 3.63, "Zr": 3.63}, "method": "Learned potentials made this structure. NEP89 quenched the two films, and PET-MAD relaxed them, and then, with every mass set to 25 u, melted the middle of the stack at 5000 K, held it at 3200 K for 4.5 ps, cooled it to 1400 K in 9 ps and then to 100 K, and relaxed it. r²SCAN at 500 eV (PAW, Γ point, dipole correction) then relaxed it for up to 12 steps, towards 0.12 eV/Å. Atoms tagged 0 stayed where the potentials put them, and those tagged 2 moved as one body. The undoped stacks' and crystalline oxides' values were calculated beforehand in the DFT code, with the same PAW files. A threshold shift is the vacuum step of a blank, which is the same stack with a layer of HfO₂, less this stack's.", "check_against_measurements": "This method missed its check: for six elements, differences between mean shifts were 0.32 V off, where 0.25 was allowed and predicting no change gives 0.44. That supports a large change's direction, and not its size. The other quantities are unchecked. No measured shift was compared for Ac. No measured shift was compared for Zr.", "limits": "There is no silicon channel, gate metal or fixed charge, and the layer was put at the interface by hand. The potentials have no explicit long-range electrostatics. PET-MAD's energies favour large dipoles more than r²SCAN's do, so it probably exaggerates differences between layers. The slab's free faces can set its gap. The melt's height is fixed by an assumed volume for each oxide, which the added thickness mostly repeats.", "note": "This is one small glass. Its step scatters from glass to glass by 0.6 to 1.2 V, depending on the layer, so only the mean of many is a prediction. A state's shares are as the DFT code divides it among the atoms, and another division would give other shares.", "zero_of_the_shifts": "The blank only adds HfO₂ to HfO₂, which should shift nothing, yet its vacuum step lies 0.26 ± 0.05 V from that of the stack with no layer, for an unknown cause. So the zero of these shifts is unsure by about that much, and those from the blank were mostly more negative than the measured ones.", "threshold_shift_of_all_cells_V": {"mean": -0.488, "standard_error": 0.071, "cells": 126, "mean_from_the_stack_with_no_layer": -0.225}, "r2SCAN": {"vacuum_step_hafnia_less_silica_eV": -0.195, "slab_gap_eV": 3.311, "highest_filled_state_shares": {"Si": 0.0, "O": 0.94, "Hf": 0.06, "Ac": 0.0, "Zr": 0.0}, "lowest_empty_state_shares": {"Si": 0.41, "O": 0.57, "Hf": 0.0, "Ac": 0.01, "Zr": 0.0}, "threshold_shift_V": -0.965, "largest_force_left_eV_per_angstrom": 0.11, "dopants": {"Ac": {"effective_coordination_number": 6.7, "oxygen_bond_angstrom": 2.602, "share_of_its_oxygens_on_Si": 0.68, "share_of_its_oxygens_on_Hf": 0.32}, "Zr": {"effective_coordination_number": 5.75, "oxygen_bond_angstrom": 2.119, "share_of_its_oxygens_on_Si": 0.25, "share_of_its_oxygens_on_Hf": 0.7}}, "Si_O_Si_bridges": 41, "oxygens_on_one_Si": 14, "O_O_bonds": 0}, "structure_from_the_learned_potentials": {"cell_angstrom": [10.5, 10.5, 30.0], "elements": "Si Si O O Si O Si O Si Si O O O O O O Si O O Si O O Si O O O O O Si O O O O Si O O Si Si O O Si O Si Si O O Si Si O O O O O O Si O O O O O O O Si O O Si O Si Si O O Si O O O O O O Hf O Hf O O O Hf O O O O O O O Hf O O Hf O O O Hf O Hf Hf Hf Hf O Hf O Hf Hf O Hf O O O O O Hf O O Hf Hf O O Hf Hf O O O O O O O O O Hf Hf O O O Hf O Hf Hf O Ac Zr O O Zr O O O O Ac O Ac Ac O O Zr O O O Zr O", "tags": "0101000011100001110111100100111111100110000111000101011000111001111011102221111221112111112212221111212212212112212121122121211112111222112111121111111111111111111111", "positions_angstrom": [[4.026, 0.804, 6.229], [8.631, 4.827, 10.518], [7.85, 9.579, 5.383], [5.658, 7.556, 9.517], [6.425, 9.243, 6.141], [7.815, 1.216, 8.597], [9.622, 6.257, 6.058], [5.628, 2.714, 8.876], [5.224, 6.456, 10.621], [2.184, 3.056, 10.714], [8.01, 6.24, 9.9], [0.784, 2.546, 5.538], [5.471, 4.987, 5.589], [0.204, 5.222, 5.358], [9.85, 6.064, 7.677], [6.174, 9.164, 16.416], [6.985, 2.21, 9.632], [1.68, 2.262, 12.039], [6.724, 6.075, 7.65], [7.135, 7.202, 8.912], [10.085, 4.651, 9.77], [3.726, 3.377, 10.376], [9.784, 7.496, 15.319], [9.876, 7.841, 5.711], [8.093, 5.905, 5.549], [3.64, 6.525, 11.009], [2.8, 4.302, 5.477], [1.184, 4.244, 7.551], [7.01, 7.867, 15.873], [6.693, 1.317, 10.943], [1.626, 6.274, 9.105], [1.913, 1.996, 9.454], [7.334, 2.15, 13.504], [4.657, 3.927, 9.178], [5.514, 5.045, 9.934], [3.598, 0.368, 7.762], [8.024, 10.09, 8.506], [6.69, 1.008, 12.542], [1.801, 10.106, 12.246], [4.524, 2.376, 6.073], [1.084, 0.961, 5.841], [5.212, 10.276, 5.757], [9.383, 9.387, 5.953], [2.068, 6.237, 10.663], [9.302, 5.944, 15.008], [2.817, 1.191, 14.133], [1.238, 4.073, 5.939], [2.177, 0.593, 8.551], [4.113, 4.438, 7.73], [0.374, 1.026, 14.177], [6.049, 7.687, 5.742], [5.115, 0.763, 12.905], [2.629, 0.649, 5.361], [7.983, 8.657, 9.476], [1.585, 0.992, 13.064], [6.734, 9.429, 7.743], [9.28, 9.691, 7.558], [1.032, 0.646, 7.429], [7.857, 3.485, 10.043], [10.077, 8.303, 13.978], [1.914, 9.846, 9.615], [10.432, 10.447, 5.26], [4.257, 4.004, 6.172], [1.756, 4.665, 11.084], [6.006, 6.72, 11.98], [1.147, 9.262, 10.973], [1.449, 7.615, 11.307], [0.467, 5.274, 8.571], [4.323, 0.542, 14.299], [8.562, 8.431, 15.954], [4.222, 9.47, 14.652], [6.55, 6.152, 6.056], [5.459, 9.859, 23.928], [7.925, 8.44, 22.586], [2.909, 9.983, 24.042], [8.624, 5.104, 12.086], [1.895, 5.31, 14.886], [9.189, 10.186, 20.497], [2.027, 3.556, 18.505], [10.432, 10.011, 24.085], [9.761, 1.436, 23.732], [4.824, 5.073, 14.599], [0.115, 8.201, 21.946], [10.13, 0.788, 17.107], [9.528, 4.774, 23.599], [4.111, 9.774, 20.658], [5.356, 8.228, 18.611], [3.466, 2.854, 20.084], [2.027, 5.489, 17.64], [10.169, 6.44, 19.578], [3.02, 6.64, 23.969], [7.949, 4.588, 22.415], [3.294, 0.781, 19.864], [0.524, 3.099, 23.878], [8.394, 6.466, 24.06], [6.68, 10.044, 22.359], [9.314, 2.348, 19.454], [2.468, 10.154, 16.435], [5.467, 4.732, 21.954], [3.465, 5.138, 16.052], [5.489, 1.384, 22.123], [3.983, 7.849, 20.135], [4.164, 8.323, 23.48], [1.854, 3.095, 22.353], [4.038, 9.005, 16.859], [2.677, 8.35, 22.066], [1.565, 10.046, 22.435], [4.667, 0.396, 18.199], [4.216, 1.136, 23.732], [10.425, 0.529, 19.258], [2.239, 6.724, 20.24], [9.586, 8.115, 23.637], [0.334, 6.526, 23.941], [1.547, 10.415, 20.368], [2.754, 4.888, 22.125], [6.229, 2.794, 19.127], [5.742, 1.827, 24.74], [5.088, 3.981, 20.123], [8.007, 4.763, 18.837], [8.611, 3.046, 24.441], [6.89, 6.415, 22.542], [9.772, 4.483, 20.037], [8.0, 0.956, 23.011], [0.276, 1.337, 22.108], [4.283, 5.024, 23.634], [6.864, 6.54, 18.757], [0.06, 8.909, 18.805], [2.853, 8.458, 18.44], [5.06, 5.852, 19.445], [3.44, 3.1, 23.803], [6.666, 10.125, 20.406], [0.053, 5.046, 21.914], [7.91, 8.33, 18.609], [5.512, 6.852, 23.916], [2.694, 1.232, 22.211], [1.647, 6.55, 22.371], [6.616, 9.928, 18.531], [1.851, 1.506, 18.384], [5.972, 4.379, 24.42], [1.091, 3.53, 20.309], [1.215, 7.272, 18.475], [5.321, 7.852, 21.756], [9.181, 8.239, 20.214], [6.801, 2.893, 23.501], [6.771, 3.498, 16.495], [7.311, 4.551, 14.305], [1.379, 1.199, 16.183], [1.768, 3.194, 16.367], [10.437, 4.153, 18.056], [8.429, 3.013, 17.709], [6.702, 7.492, 14.337], [4.99, 1.38, 15.495], [9.323, 3.329, 15.825], [7.691, 6.752, 20.651], [4.341, 7.285, 13.642], [6.851, 6.511, 16.739], [8.557, 0.522, 15.081], [8.486, 8.019, 12.116], [4.021, 3.73, 17.624], [7.379, 1.066, 17.424], [5.436, 2.254, 17.25], [0.336, 7.103, 16.518], [3.832, 7.147, 16.107], [7.537, 10.165, 12.912], [0.329, 4.852, 16.069], [10.075, 9.398, 10.992]]}, "structure_after_r2SCAN": {"cell_angstrom": [10.5, 10.5, 30.0], "elements": "Si Si O O Si O Si O Si Si O O O O O O Si O O Si O O Si O O O O O Si O O O O Si O O Si Si O O Si O Si Si O O Si Si O O O O O O Si O O O O O O O Si O O Si O Si Si O O Si O O O O O O Hf O Hf O O O Hf O O O O O O O Hf O O Hf O O O Hf O Hf Hf Hf Hf O Hf O Hf Hf O Hf O O O O O Hf O O Hf Hf O O Hf Hf O O O O O O O O O Hf Hf O O O Hf O Hf Hf O Ac Zr O O Zr O O O O Ac O Ac Ac O O Zr O O O Zr O", "tags": "0101000011100001110111100100111111100110000111000101011000111001111011102221111221112111112212221111212212212112212121122121211112111222112111121111111111111111111111", "positions_angstrom": [[4.026, 0.804, 6.229], [8.629, 4.852, 10.455], [7.85, 9.579, 5.383], [5.607, 7.578, 9.399], [6.425, 9.243, 6.141], [7.815, 1.216, 8.597], [9.622, 6.257, 6.058], [5.628, 2.714, 8.876], [5.197, 6.528, 10.557], [2.208, 3.07, 10.695], [8.025, 6.268, 9.844], [0.784, 2.546, 5.538], [5.471, 4.987, 5.589], [0.204, 5.222, 5.358], [9.85, 6.064, 7.677], [6.481, 9.14, 16.281], [7.002, 2.228, 9.617], [1.761, 2.275, 12.024], [6.724, 6.075, 7.65], [7.119, 7.232, 8.893], [10.097, 4.642, 9.755], [3.743, 3.402, 10.369], [10.115, 7.582, 15.202], [9.876, 7.841, 5.711], [8.093, 5.905, 5.549], [3.617, 6.572, 10.963], [2.8, 4.302, 5.477], [1.184, 4.244, 7.551], [7.276, 7.809, 15.752], [6.799, 1.367, 10.948], [1.629, 6.28, 9.076], [1.927, 2.002, 9.44], [7.586, 2.106, 13.497], [4.678, 3.946, 9.179], [5.508, 5.085, 9.932], [3.598, 0.368, 7.762], [8.024, 10.09, 8.506], [6.872, 1.016, 12.537], [1.913, 10.108, 12.191], [4.524, 2.376, 6.073], [1.084, 0.961, 5.841], [5.212, 10.276, 5.757], [9.383, 9.387, 5.953], [2.051, 6.259, 10.639], [9.747, 6.04, 14.781], [3.007, 1.187, 14.056], [1.238, 4.073, 5.939], [2.177, 0.593, 8.551], [4.113, 4.438, 7.73], [0.59, 1.057, 14.169], [6.049, 7.687, 5.742], [5.291, 0.827, 12.893], [2.629, 0.649, 5.361], [7.967, 8.674, 9.483], [1.746, 0.988, 13.025], [6.734, 9.429, 7.743], [9.28, 9.691, 7.558], [1.032, 0.646, 7.429], [7.856, 3.535, 9.943], [10.318, 8.548, 13.946], [1.954, 9.831, 9.58], [10.432, 10.447, 5.26], [4.257, 4.004, 6.172], [1.76, 4.678, 11.052], [6.016, 6.871, 11.866], [1.166, 9.299, 10.946], [1.382, 7.623, 11.261], [0.467, 5.274, 8.571], [4.512, 0.561, 14.275], [8.826, 8.364, 15.893], [4.448, 9.476, 14.595], [6.55, 6.152, 6.056], [5.768, 9.846, 23.79], [8.234, 8.427, 22.447], [3.219, 9.97, 23.903], [8.656, 5.142, 12.013], [2.327, 5.431, 14.791], [9.514, 10.207, 20.395], [2.332, 3.585, 18.454], [10.742, 9.998, 23.946], [10.07, 1.423, 23.593], [5.148, 5.044, 14.615], [0.426, 8.194, 21.81], [10.393, 1.025, 17.064], [9.837, 4.761, 23.46], [4.451, 9.785, 20.627], [5.677, 8.229, 18.488], [3.71, 2.855, 20.086], [2.319, 5.535, 17.548], [10.5, 6.478, 19.413], [3.33, 6.627, 23.83], [8.258, 4.575, 22.276], [3.651, 0.771, 19.778], [0.834, 3.086, 23.739], [8.703, 6.453, 23.921], [6.99, 10.031, 22.22], [9.608, 2.393, 19.376], [2.702, 10.19, 16.369], [5.76, 4.741, 21.81], [3.833, 5.124, 16.065], [5.798, 1.371, 21.984], [4.322, 7.849, 20.007], [4.473, 8.309, 23.341], [2.163, 3.082, 22.214], [4.339, 9.061, 16.775], [2.986, 8.336, 21.927], [1.875, 10.033, 22.296], [5.006, 0.357, 18.114], [4.525, 1.123, 23.594], [10.751, 0.595, 19.21], [2.578, 6.722, 20.102], [9.895, 8.102, 23.498], [0.643, 6.513, 23.802], [1.89, 10.42, 20.243], [3.064, 4.874, 21.986], [6.46, 2.713, 19.133], [6.051, 1.813, 24.602], [5.328, 3.985, 19.978], [8.335, 4.737, 18.662], [8.921, 3.033, 24.302], [7.199, 6.401, 22.403], [10.04, 4.515, 19.898], [8.309, 0.943, 22.872], [0.578, 1.333, 21.959], [4.593, 5.01, 23.495], [7.21, 6.5, 18.637], [0.372, 8.981, 18.674], [3.171, 8.544, 18.382], [5.409, 5.892, 19.358], [3.749, 3.087, 23.664], [7.012, 10.035, 20.274], [0.333, 5.089, 21.77], [8.241, 8.289, 18.473], [5.822, 6.839, 23.777], [3.003, 1.218, 22.072], [1.957, 6.537, 22.232], [6.956, 9.885, 18.401], [2.191, 1.558, 18.277], [6.281, 4.366, 24.281], [1.347, 3.529, 20.217], [1.542, 7.34, 18.358], [5.645, 7.828, 21.63], [9.502, 8.26, 20.071], [7.11, 2.88, 23.362], [7.161, 3.433, 16.458], [7.639, 4.578, 14.315], [1.697, 1.289, 16.12], [2.205, 3.284, 16.263], [10.792, 4.151, 17.938], [8.908, 2.95, 17.515], [6.985, 7.414, 14.222], [5.104, 1.401, 15.509], [9.732, 3.481, 15.686], [8.065, 6.714, 20.525], [4.414, 7.216, 13.636], [7.151, 6.45, 16.621], [8.859, 0.354, 14.945], [8.585, 7.968, 12.064], [4.394, 3.776, 17.703], [7.685, 1.034, 17.32], [5.816, 2.231, 17.218], [0.689, 7.201, 16.389], [4.166, 7.159, 16.119], [7.662, 10.128, 12.831], [0.724, 4.957, 15.938], [10.111, 9.522, 10.946]]}, "run_times": ["melt and quench of 2 cells with the learned potential PET-MAD, 64 runs (166 atoms): 3,029 to 5,940 s each on 4 vCPUs (AMD EPYC, Intel Xeon).", "r²SCAN relaxation, 128 runs (166 atoms): 300 to 3,095 s each on 16 vCPUs (AMD EPYC, Intel Xeon).", "HSE06 single point, 4 runs (166 atoms): 790 to 1,558 s each on 16 vCPUs (AMD EPYC, Intel Xeon)."]}